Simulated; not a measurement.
{"formula": "Ti3GeCN", "space_group": "P-3m1", "property": "Bader charges", "method": {"name": "r²SCAN, with Bader's analysis of the density", "program": "our DFT code", "known_error": "In our tests on over 100 crystals, our DFT code's and VASP's mean charges of an element differed by 0.01 e in the median, and by about 0.3 e at most, in perchlorates, where our DFT code's match a calculation with all the electrons."}, "notes": ["Sites are numbered by element in the order of the structure's list, and are given only where an element's atoms differ by 0.05 e or more.", "A Bader charge is not an oxidation state: in a salt it's usually smaller, and in an alloy it also counts how the atoms share the space.", "Our own script averages the atoms' charges, and gives any maximum of the density on a bond between two like atoms of a non-metal or metalloid to those atoms.", "Electrons between the atoms, as in an electride, count as an atom's unless the density has a maximum there."], "structure": {"cell": {"a": 3.048, "c": 17.794}, "sites": [["Ti", "1a", 0, 0, 0], ["Ti", "1b", 0, 0, 0.5], ["Ti", "2d", "1/3", "2/3", 0.1325], ["Ti", "2d", "1/3", "2/3", 0.3657], ["Ge", "2c", 0, 0, 0.2485], ["C", "2d", "1/3", "2/3", 0.5723], ["N", "2d", "1/3", "2/3", 0.9314]], "relaxed_in": "r²SCAN", "starting_structure": "a calculated one from the Open Quantum Materials Database"}, "values": {"mean_charges_e": {"Ti": 1.61, "Ge": -1.05, "C": -1.93, "N": -1.86}, "charges_of_unlike_sites_e": {"Ti1": 1.8, "Ti2": 1.75, "Ti3": 1.51, "Ti4": 1.55}, "mean_basin_volumes_Å3": {"Ti": 8.8, "Ge": 21.1, "C": 12.5, "N": 11.6}}, "ground_state": {"method": "r²SCAN", "program": "our DFT code", "energy_above_hull_meV_per_atom": 19, "magnetic_order": "none"}, "run_times": {"this_property": ["Our DFT code, r²SCAN single point with Bader charges (12 atoms, 768 k-points): 30 s on 4 vCPUs (AMD EPYC)."]}}